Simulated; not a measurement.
{"material": "amorphous Mg₀.₆Lu₀.₄O₁.₂ on 4H-SiC", "family": "amorphous insulators on GaN and silicon carbide", "design": {"channel": "4H-SiC", "host": "Mg", "guest": "Lu", "share": 0.4, "nitrogen": 0}, "what": "one cell of amorphous Mg₀.₆Lu₀.₄O₁.₂", "formula": "Lu20Mg30O60", "method": "Quenched from the melt with the learned potential PET-MAD, which also gave the vibrations, and relaxed with its cell in r²SCAN (our DFT code). The gap with vibrations is from one snapshot, so its difference from the gap at rest is noisy. A gap is at Γ. It passes over one filled level for every 20 anions, and up to as many empty ones that are spread over fewer than ten atoms. The optical permittivity is from r²SCAN in VASP.", "check_against_measurements": {"summary": "Barriers for holes were compared with 18 photoemission values from three groups, mostly of simple oxides on GaN. A change of insulator within one group's values was 0.63 eV off, against 1.03 eV for predicting no change, but among the metal oxides alone it was hardly better than predicting no change. Barriers for electrons failed the same check (1.6 eV off, no better than no change), and oxynitrides, the interface's own dipole and the other properties are unchecked.", "properties": {"barrier for holes": {"bar": "missed, with an error in a change of 0.63 eV, where 0.5 was allowed and predicting no change gives 1.03", "least_change_taken_as_resolved": "0.65 eV"}}, "failed": {"barrier for electrons": "an error in a change of 1.63 eV, against a bar of 0.50 and 1.60 for predicting no change"}}, "known_limit": "Against 12 measured cases on GaN and SiC, ten of this method's conduction edges were within about 0.8 eV, as often high as low. MgO's was about 3 eV too low, and that of an oxide of Al and Ti 1.5 eV too high. So a change in the barrier for electrons between insulators was no better than predicting none.", "caveats": ["By our own rule, a cell is partly crystallised if its cations' strongest Bragg peak is over half a perfect crystal's. Glassy ones have 0.15 to 0.4 of it, and some lie between.", "The hybrid's gaps of these glasses can miss those of real films by about 2 eV either way. Silica's is 9.9 eV against a measured 8.9 (Afanas'ev and Stesmans, 2000), and MgO's barriers on GaN are 2.3 eV for holes and 0.1 for electrons, against a measured 1.2 and 2.8 (Supardan and colleagues, 2019)."], "quench_ps": 14.4, "partly_crystallised": false, "density_g_cm3": 6.081, "optical_permittivity_zz": 3.252, "gap_ev": {"r2scan": 3.417, "hse06": 4.471, "dielectric_dependent_pbe0": 5.738, "dielectric_dependent_pbe0_with_vibrations": 5.426}, "cations": {"Lu": {"anions_around": 6.1, "median_bond_angstrom": 2.219}, "Mg": {"anions_around": 4.5, "median_bond_angstrom": 2.018}}, "largest_force_left_ev_angstrom": 0.015, "structure_from_learned_potential": {"lattice_angstrom": [[11.218, 0.0, 0.0], [0.0, 11.218, 0.0], [0.0, 0.0, 11.218]], "sites_fractional": [["O", 0.5321, 0.9904, 0.2698], ["Lu", 0.9926, 0.9912, 0.3147], ["O", 0.0357, 0.5272, 0.3082], ["O", 0.4947, 0.692, 0.4712], ["Lu", 0.993, 0.3385, 0.1951], ["O", 0.3248, 0.3339, 0.3415], ["Lu", 0.196, 0.8073, 0.1167], ["O", 0.2128, 0.6386, 0.4993], ["O", 0.934, 0.9708, 0.6927], ["Mg", 0.8813, 0.1032, 0.0864], ["O", 0.1228, 0.1208, 0.4006], ["Mg", 0.1845, 0.1143, 0.233], ["O", 0.8005, 0.6778, 0.2234], ["Mg", 0.9436, 0.6879, 0.3266], ["O", 0.7901, 0.261, 0.0743], ["O", 0.4851, 0.1686, 0.7256], ["O", 0.8761, 0.048, 0.9252], ["Mg", 0.2325, 0.9854, 0.4389], ["Lu", 0.9575, 0.3889, 0.709], ["O", 0.8173, 0.4195, 0.5763], ["Mg", 0.8395, 0.409, 0.9584], ["Lu", 0.2098, 0.4937, 0.3734], ["Lu", 0.1025, 0.8986, 0.7494], ["Mg", 0.231, 0.048, 0.9566], ["Mg", 0.8849, 0.1237, 0.593], ["O", 0.1522, 0.0954, 0.8112], ["O", 0.8746, 0.7517, 0.9475], ["O", 0.1835, 0.4027, 0.1293], ["Lu", 0.8545, 0.8446, 0.5338], ["Mg", 0.8702, 0.7999, 0.116], ["O", 0.8489, 0.6493, 0.4741], ["O", 0.1781, 0.9389, 0.2557], ["Mg", 0.078, 0.5785, 0.142], ["O", 0.5525, 0.3502, 0.5464], ["O", 0.1203, 0.705, 0.7513], ["Mg", 0.4989, 0.6934, 0.0447], ["O", 0.587, 0.1113, 0.0193], ["Mg", 0.9788, 0.131, 0.8102], ["O", 0.6476, 0.5059, 0.366], ["Mg", 0.1708, 0.7626, 0.3778], ["O", 0.3291, 0.8394, 0.4096], ["Lu", 0.5012, 0.9291, 0.4533], ["Mg", 0.547, 0.436, 0.9729], ["O", 0.3698, 0.0775, 0.4785], ["O", 0.3795, 0.752, 0.7782], ["Mg", 0.3336, 0.3076, 0.1668], ["O", 0.4744, 0.9243, 0.6442], ["Mg", 0.1816, 0.266, 0.7714], ["Mg", 0.4903, 0.6163, 0.787], ["O", 0.2774, 0.2543, 0.6266], ["O", 0.662, 0.9945, 0.8029], ["O", 0.1635, 0.8831, 0.9384], ["O", 0.246, 0.6546, 0.2513], ["Lu", 0.2491, 0.4616, 0.9554], ["Mg", 0.1837, 0.5447, 0.6503], ["O", 0.8706, 0.5339, 0.8122], ["O", 0.9347, 0.4788, 0.0868], ["O", 0.5988, 0.7347, 0.9], ["O", 0.2193, 0.9195, 0.6099], ["O", 0.9009, 0.2837, 0.856], ["O", 0.481, 0.3257, 0.0839], ["O", 0.7941, 0.7609, 0.6933], ["Mg", 0.7102, 0.3547, 0.4216], ["Lu", 0.7579, 0.4991, 0.1939], ["Mg", 0.2474, 0.7322, 0.8806], ["O", 0.0258, 0.7491, 0.1799], ["Lu", 0.4524, 0.0032, 0.1038], ["Mg", 0.7444, 0.6367, 0.8946], ["Lu", 0.6606, 0.6944, 0.3549], ["O", 0.5964, 0.3294, 0.8432], ["O", 0.0244, 0.1492, 0.1725], ["O", 0.4199, 0.5552, 0.9442], ["Mg", 0.6156, 0.0813, 0.6568], ["O", 0.0122, 0.8284, 0.4184], ["O", 0.5392, 0.6905, 0.211], ["Lu", 0.7251, 0.1705, 0.8817], ["Mg", 0.6811, 0.3608, 0.6828], ["Lu", 0.5029, 0.8894, 0.8313], ["Mg", 0.784, 0.5959, 0.6388], ["O", 0.606, 0.0885, 0.4882], ["O", 0.3897, 0.0294, 0.8943], ["O", 0.6228, 0.5422, 0.6909], ["Mg", 0.9312, 0.4761, 0.4477], ["O", 0.3845, 0.8289, 0.0531], ["O", 0.1547, 0.6307, 0.9905], ["O", 0.0218, 0.216, 0.6529], ["O", 0.6972, 0.5101, 0.0133], ["O", 0.6936, 0.868, 0.4302], ["Lu", 0.4733, 0.2256, 0.422], ["Lu", 0.4249, 0.3487, 0.7034], ["Lu", 0.3366, 0.0687, 0.6728], ["Mg", 0.5349, 0.5302, 0.5324], ["O", 0.8663, 0.0395, 0.4471], ["O", 0.6332, 0.2343, 0.3077], ["O", 0.131, 0.4394, 0.7929], ["O", 0.3738, 0.5348, 0.6558], ["O", 0.7519, 0.1915, 0.6848], ["O", 0.0898, 0.4251, 0.528], ["Lu", 0.3434, 0.7498, 0.59], ["Lu", 0.7074, 0.0466, 0.3328], ["O", 0.8406, 0.9676, 0.1931], ["O", 0.3246, 0.3061, 0.87], ["Lu", 0.813, 0.8896, 0.8285], ["Mg", 0.6237, 0.2404, 0.1351], ["Mg", 0.4613, 0.1976, 0.9138], ["Mg", 0.4024, 0.7085, 0.3108], ["Mg", 0.1375, 0.2479, 0.5207], ["Mg", 0.0047, 0.6399, 0.876], ["O", 0.3024, 0.1294, 0.1106], ["O", 0.856, 0.3732, 0.3202]]}, "structure_after_r2scan": {"lattice_angstrom": [[11.316, 0.182, 0.132], [0.182, 11.239, -0.231], [0.132, -0.231, 11.15]], "sites_fractional": [["O", 0.5302, 0.9948, 0.2662], ["Lu", 0.9917, 0.9884, 0.3138], ["O", 0.0349, 0.5276, 0.3086], ["O", 0.4921, 0.6863, 0.4705], ["Lu", 0.0016, 0.3442, 0.1919], ["O", 0.3088, 0.3172, 0.3428], ["Lu", 0.1945, 0.8073, 0.1193], ["O", 0.2185, 0.6326, 0.5004], ["O", 0.9371, 0.9703, 0.6925], ["Mg", 0.8805, 0.111, 0.0892], ["O", 0.112, 0.1186, 0.4071], ["Mg", 0.1836, 0.1191, 0.2414], ["O", 0.8002, 0.6734, 0.2227], ["Mg", 0.9402, 0.6869, 0.3261], ["O", 0.7802, 0.2694, 0.0695], ["O", 0.4825, 0.1624, 0.7251], ["O", 0.8782, 0.0568, 0.9238], ["Mg", 0.2265, 0.9827, 0.4385], ["Lu", 0.9628, 0.393, 0.7041], ["O", 0.8212, 0.4187, 0.5755], ["Mg", 0.842, 0.4165, 0.9541], ["Lu", 0.2064, 0.4896, 0.3702], ["Lu", 0.1035, 0.8996, 0.7523], ["Mg", 0.231, 0.0472, 0.9602], ["Mg", 0.896, 0.1245, 0.5911], ["O", 0.1555, 0.0976, 0.8152], ["O", 0.874, 0.7568, 0.9484], ["O", 0.1866, 0.4074, 0.1302], ["Lu", 0.8494, 0.8461, 0.5345], ["Mg", 0.8686, 0.7988, 0.1197], ["O", 0.8461, 0.649, 0.4733], ["O", 0.1769, 0.943, 0.2564], ["Mg", 0.0798, 0.5806, 0.1424], ["O", 0.5531, 0.346, 0.5464], ["O", 0.1256, 0.7059, 0.7519], ["Mg", 0.4994, 0.6961, 0.0455], ["O", 0.5835, 0.1129, 0.0163], ["Mg", 0.9819, 0.136, 0.81], ["O", 0.6488, 0.5006, 0.3664], ["Mg", 0.1691, 0.7551, 0.3866], ["O", 0.325, 0.834, 0.4081], ["Lu", 0.4947, 0.9248, 0.4457], ["Mg", 0.5491, 0.4366, 0.9777], ["O", 0.3622, 0.0744, 0.4751], ["O", 0.3834, 0.7536, 0.7792], ["Mg", 0.332, 0.3039, 0.1647], ["O", 0.4688, 0.9165, 0.6365], ["Mg", 0.1826, 0.2683, 0.7752], ["Mg", 0.4921, 0.6151, 0.7892], ["O", 0.2814, 0.2565, 0.6282], ["O", 0.6654, 0.998, 0.7974], ["O", 0.1638, 0.8856, 0.9429], ["O", 0.2426, 0.6492, 0.2503], ["Lu", 0.2547, 0.4659, 0.9577], ["Mg", 0.1887, 0.5444, 0.6527], ["O", 0.8738, 0.5408, 0.8104], ["O", 0.938, 0.478, 0.0841], ["O", 0.598, 0.74, 0.9028], ["O", 0.2193, 0.9177, 0.6118], ["O", 0.8987, 0.2896, 0.8486], ["O", 0.482, 0.3366, 0.0944], ["O", 0.793, 0.7657, 0.6941], ["Mg", 0.7134, 0.3499, 0.417], ["Lu", 0.7575, 0.4932, 0.1897], ["Mg", 0.2496, 0.7337, 0.8802], ["O", 0.0226, 0.7524, 0.1831], ["Lu", 0.4509, 0.0017, 0.1011], ["Mg", 0.7457, 0.6438, 0.8993], ["Lu", 0.6581, 0.6889, 0.3576], ["O", 0.5931, 0.3304, 0.8394], ["O", 0.0261, 0.1532, 0.1711], ["O", 0.4221, 0.5563, 0.9443], ["Mg", 0.6223, 0.0864, 0.6534], ["O", 0.01, 0.827, 0.4209], ["O", 0.5411, 0.6857, 0.2118], ["Lu", 0.7262, 0.1781, 0.8804], ["Mg", 0.6845, 0.3633, 0.6804], ["Lu", 0.51, 0.8897, 0.8192], ["Mg", 0.7825, 0.5988, 0.6393], ["O", 0.5947, 0.0841, 0.4878], ["O", 0.3908, 0.0227, 0.895], ["O", 0.6248, 0.544, 0.6878], ["Mg", 0.9287, 0.4773, 0.4458], ["O", 0.3796, 0.8274, 0.0648], ["O", 0.1552, 0.6346, 0.9899], ["O", 0.0302, 0.216, 0.6533], ["O", 0.6971, 0.5155, 0.0097], ["O", 0.6902, 0.865, 0.4277], ["Lu", 0.4719, 0.2182, 0.4231], ["Lu", 0.4268, 0.3467, 0.7076], ["Lu", 0.3347, 0.0677, 0.6716], ["Mg", 0.5339, 0.5258, 0.5334], ["O", 0.8593, 0.0354, 0.4489], ["O", 0.6361, 0.2267, 0.3092], ["O", 0.1329, 0.4434, 0.795], ["O", 0.3759, 0.5316, 0.6605], ["O", 0.7552, 0.1923, 0.6808], ["O", 0.0886, 0.4267, 0.5274], ["Lu", 0.3437, 0.7487, 0.5916], ["Lu", 0.7048, 0.0395, 0.3324], ["O", 0.8426, 0.9724, 0.1906], ["O", 0.324, 0.3029, 0.8754], ["Lu", 0.8167, 0.8957, 0.8312], ["Mg", 0.6188, 0.2393, 0.1372], ["Mg", 0.4605, 0.1896, 0.9087], ["Mg", 0.3989, 0.6998, 0.3075], ["Mg", 0.1463, 0.2508, 0.5187], ["Mg", 0.0087, 0.6414, 0.8752], ["O", 0.3023, 0.1294, 0.1147], ["O", 0.8594, 0.3731, 0.3157]]}, "run_times": ["r²SCAN and HSE06 on the channel's crystal in our DFT code (8 atoms): 8 s on 16 vCPUs (Intel Xeon).", "melt, quench and vibrations of the glass with PET-MAD, 6 runs (110 atoms): 1,781 to 2,614 s each on 4 vCPUs (AMD EPYC).", "r²SCAN relaxation of the glass in our DFT code, 6 runs (110 atoms): 195 to 637 s each on 16 vCPUs (Intel Xeon).", "levels of the glass in our DFT code, once with HSE06 and twice with dielectric-dependent PBE0, 6 runs (110 atoms): 426 to 888 s each on 16 vCPUs (AMD EPYC, Intel Xeon).", "melt and quench of the insulator on the channel with PET-MAD, 10 runs (290 atoms): 672 to 1,357 s each on 16 vCPUs (AMD EPYC, Intel Xeon).", "r²SCAN relaxation of the stack in our DFT code, 10 runs (386 atoms): 282 to 606 s each on 16 vCPUs (Intel Xeon)."]}